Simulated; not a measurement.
{"formula": "Mg2Ir2Ge", "space_group": "P4/mbm", "property": "Bader charges", "method": {"name": "r²SCAN, with Bader's analysis of the density", "program": "our DFT code", "known_error": "In our tests on over 100 crystals, our DFT code's and VASP's mean charges of an element differed by 0.01 e in the median, and by about 0.3 e at most, in perchlorates, where our DFT code's match a calculation with all the electrons."}, "notes": ["A Bader charge is not an oxidation state: in a salt it's usually smaller, and in an alloy it also counts how the atoms share the space.", "Our own script averages the atoms' charges, and gives any maximum of the density on a bond between two like atoms of a non-metal or metalloid to those atoms.", "Electrons between the atoms, as in an electride, count as an atom's unless the density has a maximum there.", "The values leave out spin–orbit coupling."], "caution": "The crystal's structure or ground state is in some doubt; see the notes after the results.", "values": {"mean_charges_e": {"Mg": 1.61, "Ir": -1.7, "Ge": 0.19}, "mean_basin_volumes_Å3": {"Mg": 5.9, "Ir": 27.5, "Ge": 17.2}}, "structure": {"cell": {"a": 6.248, "c": 4.313}, "sites": [["Mg", "4g", 0.1633, 0.6633, 0], ["Ir", "4h", 0.3548, 0.8548, 0.5], ["Ge", "2b", 0, 0, 0.5]], "relaxed_in": "r²SCAN", "starting_structure": "a calculated one from the Open Quantum Materials Database"}, "ground_state": {"method": "r²SCAN", "program": "our DFT code", "energy_above_hull_meV_per_atom": 42, "magnetic_order": "none"}, "notes_on_the_results": {"notes": ["The remaining notes are on the crystal's structure and ground state.", "Another structure of this formula, one from OQMD in space group Immm, lies 32 meV per atom below the crystal."]}, "run_times": {"this_property": ["Our DFT code, r²SCAN single point with Bader charges (10 atoms, 504 k-points): 36 s on 4 vCPUs (Intel Xeon)."]}}